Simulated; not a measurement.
{"formula": "Sc3Mg2Zr3", "space_group": "Immm", "property": "magnetic ground state among collinear orders", "method": {"name": "r²SCAN", "program": "dft", "known_error": "On metals with no moment on V to Ni or in an f shell in our tests, it told rightly whether a magnet has a net moment or is an antiferromagnet in 4 of 7, gave moments to 7 of 18 that have no magnetic order, and made weak magnets' moments several times too large. Its competing phases and elements may have used any of our builds. Put on one zero, their energies agreed within 0.13 meV per atom in nine of ten, but about one magnetic run in fifty ended in another state."}, "notes": ["The moments are spins alone, and a site's is that within a sphere whose radius is about 0.4 of its atom's shortest bond.", "A label such as Zr1 counts that element's sites, in the structure's order.", "r²SCAN can give a metal moments that are too large, or that the real one lacks, and can choose the wrong order."], "caution": "Some of these results are doubtful; see the notes after them.", "values": {"magnetic_order": "antiferromagnetic", "kind_of_order_is_decided_in_this_method": true, "net_moment_μB_per_formula_unit": 0.0, "site_moments_μB": {"Zr1": [0.34, -0.34], "Zr2": [0.51, -0.51]}, "list_of_orders": [{"order": "the ground state's order (spins opposed in all of the Zr1–Zr2 pairs at 3.15 Å, none of the Zr1–Zr1 pairs at 4.56 Å, all at 4.60 Å and half of the Zr2–Zr2 pairs at 5.62 Å)", "energy_meV_per_magnetic_atom": -6.0}, {"order": "spins opposed in all of the Zr1–Zr2 pairs at 3.15 Å, none of the Zr1–Zr1 pairs at 4.56 Å, none at 4.60 Å and all of the Zr2–Zr2 pairs at 5.62 Å (0.1 μB on Sc and 0.3 μB on Zr)", "energy_meV_per_magnetic_atom": -2.6}, {"order": "spins opposed in all of the Zr1–Zr2 pairs at 3.15 Å, none of the Zr1–Zr1 pairs at 4.56 Å, none at 4.60 Å and none of the Zr2–Zr2 pairs at 5.62 Å (0.1 μB on Sc and 0.3 μB on Zr)", "energy_meV_per_magnetic_atom": 0}]}, "structure": {"cell": {"a": 4.557, "b": 4.617, "c": 17.881}, "sites": [["Sc", "2a", 0, 0, 0], ["Sc", "4j", 0.5, 0, 0.1258], ["Mg", "4i", 0, 0, 0.2498], ["Zr", "2c", 0.5, 0.5, 0], ["Zr", "4j", 0.5, 0, 0.378]], "relaxed_in": "r²SCAN", "starting_structure": "a calculated one from the Alexandria database"}, "ground_state": {"method": "r²SCAN", "program": "dft", "energy_above_hull_meV_per_atom": 47}, "notes_on_the_results": {"notes": ["By their coarse meshes of k-points, the list's energies can be several meV off.", "Spins are opposed in all of the Zr1–Zr2 pairs at 3.15 Å and in none of the Zr2–Zr2 pairs at 4.36 Å.", "This is the lowest state found from 11 collinear starts. The list's distances and energies, per Zr, are from rougher runs with fewer k-points, on the structure relaxed from parallel spins. With the two compared states relaxed and with the full k-points, this state lies 7.2 meV per Zr below the state that parallel spins led to. Some spins of a parallel start turned over by themselves, so there is no relaxed parallel state to compare with. One of the rougher runs did end with its spins parallel on Sc2 with Zr1 opposed (0.2 μB on only half of the Sc and 0.1 μB on Zr), at +13.3 on the list's scale. The list leaves out further states, from +7.6 up."]}}